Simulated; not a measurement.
{"formula": "W2C", "space_group": "Pnnm", "property": "Bader charges", "method": {"name": "r²SCAN, with Bader's analysis of the density", "program": "our DFT code", "known_error": "In our tests on over 100 crystals, our DFT code's and VASP's mean charges of an element differed by 0.01 e in the median, and by about 0.3 e at most, in perchlorates, where our DFT code's match a calculation with all the electrons."}, "notes": ["A Bader charge is not an oxidation state: in a salt it's usually smaller, and in an alloy it also counts how the atoms share the space.", "Our own script averages the atoms' charges, and gives any maximum of the density on a bond between two like atoms of a non-metal or metalloid to those atoms.", "Electrons between the atoms, as in an electride, count as an atom's unless the density has a maximum there.", "The values leave out spin–orbit coupling."], "caution": "The crystal's structure or ground state is in some doubt; see the notes after the results.", "structure": {"cell": {"a": 4.682, "b": 5.272, "c": 3.021}, "sites": [["W", "4g", 0.2405, 0.3414, 0], ["C", "2a", 0, 0, 0]], "relaxed_in": "r²SCAN", "starting_structure": "a calculated one from the Open Quantum Materials Database"}, "values": {"mean_charges_e": {"W": 0.87, "C": -1.75}, "mean_basin_volumes_Å3": {"W": 14.1, "C": 9.2}}, "ground_state": {"method": "r²SCAN", "program": "our DFT code", "energy_above_hull_meV_per_atom": 116, "magnetic_order": "none"}, "notes_on_the_results": {"notes": ["The remaining notes are on the crystal's structure and ground state.", "Another structure of this formula, one from the Materials Project in space group Pbcn, lies 6 meV per atom below the crystal."]}, "run_times": {"this_property": ["Our DFT code, r²SCAN single point with Bader charges (6 atoms, 1,152 k-points): 16 s on 4 vCPUs (AMD EPYC)."]}}